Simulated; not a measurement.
{"formula": "AuAsO4", "space_group": "C2/c", "property": "point defect", "of": {"defect": "C on O's site", "site": ["O", "8f", 0.0212, 0.2291, 0.0743]}, "method": {"name": "HSE06 supercell at one k-point, with the atoms held where r²SCAN left them after a search in PBEsol, and corrected for its size", "program": "VASP 6.6.1, with our DFT code for the band gap and the permittivities, and pydefect 0.10.1 for the correction", "known_error": "Only two deep acceptors' levels were checked, which were 0.06 and 0.13 eV deeper than measured."}, "notes": ["Only the nearest neighbours are listed, so longer bonds may be left out.", "The remaining notes are on the crystal's structure and ground state.", "In our tests on compounds of Rh, Ir, Pd, Pt or Au with oxygen or a halogen, the gap in r²SCAN was typically 30 to 50% narrower than HSE06's, which may itself be too wide."], "caution": "Some of these results are doubtful; see the notes after them.", "values": {"host_band_gap_eV": 3.72, "stable_charges": null, "transition_levels": [{"charges": "+2/0", "above_valence_band_eV": 0.83, "below_conduction_band_eV": 2.89}, {"charges": "0/-2", "above_valence_band_eV": null, "below_conduction_band_eV": null}]}, "structure": {"cell": {"a": 8.031, "b": 5.879, "c": 7.849, "beta": 96.33}, "sites": [["Au", "4c", 0.25, 0.25, 0], ["As", "4e", 0, 0.0658, 0.25], ["O", "8f", 0.0212, 0.2291, 0.0743], ["O", "8f", 0.1808, 0.0861, 0.7826]], "relaxed_in": "r²SCAN", "starting_structure": "a calculated one from the Materials Project"}, "ground_state": {"method": "r²SCAN", "program": "our DFT code", "energy_above_hull_meV_per_atom": 0, "magnetic_order": "none"}, "notes_on_the_results": {"notes": ["Charges from +2 to −2 were calculated, in a supercell of 48 atoms whose images lie 9.8 Å apart. There, at one mean-value k-point, away from Γ, VASP relaxed 16 defect structures with PBEsol, and then, with r²SCAN, the best at each charge that the defect held. A relaxation stops, often at its first step in the second functional, once it is predicted to gain under 4 meV more in the first or 8 meV in the second, and that gain is counted. One that runs out of steps may have up to 50 meV left. The size correction (after Kumagai and Oba) uses a static permittivity of 5.1 to 6.9 by axis. Of two sites it is on the one that is lowest at a charge of −2, by 0.49 eV in PBEsol. Its other charges were started only there, and on another site its levels may differ.", "VASP then ran HSE06 on six of the defect's structures and on the perfect cell, with the atoms held. Those are the states that were stable in r²SCAN or might become so, and the hybrid hasn't tested any other charge. The valence-band top is the perfect cell's highest level, moved by r²SCAN's step from its k-point to the true top, and the gap of 3.7 eV is HSE06's by our DFT code. These values leave out spin–orbit coupling, which widens the ground state's gap by 0.02 eV.", "The study in r²SCAN has these doubts. At a charge of −2, but for the move of the conduction-band bottom to HSE06's, electrons are bound hardly more deeply than in the perfect crystal, if at all, and may lie on the host. So that charge isn't counted. Whether a charge more negative than 0 is stable isn't known, since that turns on an energy that this method can't give. The hybrid ran only on its structures, so a level beside a charge of −2 isn't settled here either.", "As the Fermi level rises through the gap, the defect's charge seems to go from +2 to 0, then −2. (+2/0) lies 0.83 eV above the valence-band top and 2.89 eV below the conduction-band bottom. It takes more than one electron at once (negative U), and there the charge +1 lies 0.29 eV higher. (0/−2) isn't settled, and came out 3.31 eV above the valence-band top and 0.40 eV below the conduction-band bottom. It takes more than one electron at once (negative U), and there the charge −1 lies 0.38 eV higher.", "Counting from the valence-band top, the study from r²SCAN's energies, in the same gap, has (+2/0) at 0.76 eV; (0/−2) at 3.17 eV. Not all of that study's levels are settled.", "At a charge of −2, it has 1 O at 1.14 Å and 1 Au at 1.83 Å, where O had 1 As at 1.70 Å and 1 Au at 1.99 Å (of which 1 As is now 2.91 Å away), and lies 1.5 Å off the site, and one O atom has moved 2.4 Å off its site. At a charge of 0, it has 1 O at 1.17 Å and 1 Au at 1.98 Å, where O had 1 As at 1.70 Å and 1 Au at 1.99 Å (of which 1 As is now 2.07 Å away), and lies 0.9 Å off the site, and one O atom has moved 2.4 Å off its site. At a charge of +2, it has 1 O at 1.25 Å and 1 Au at 1.97 Å, where O had 1 As at 1.70 Å and 1 Au at 1.99 Å (of which 1 As is now 1.99 Å away), and lies 1.0 Å off the site, and one As atom has moved 1.1 Å away from the defect's site.", "At a charge of +1, HSE06 leaves a force of 1.3 eV/Å, net of any in the perfect cell, on an atom of a localised state that misses being stable by 0.29 eV, so that state might gain up to some tenths of an eV by relaxing.", "At a charge of +2 at least one starting structure didn't settle, or rearranged the whole cell, and is left out. Not every starting structure settled in the search for a distortion that traps a hole at a charge of −2, so a lower state at a charge of −1 may have been missed.", "HSE06 often makes so wide a gap too narrow, by a few tenths of an eV or, in the widest, by over 2 eV, so levels may lie further from one edge or both than is given, and one just inside the true gap may be missed."]}, "run_times": {"this_property": ["Our DFT code, r²SCAN single point (12 atoms, 48 k-points): 9 s on 4 vCPUs (AMD EPYC).", "Our DFT code, HSE06 single point with band energies (12 atoms, 48 k-points, bands at 3 k-points): 54 s on 16 vCPUs (AMD EPYC).", "Our DFT code, r²SCAN single point with band energies (12 atoms, 108 k-points, bands at 4 k-points): 12 s on 4 vCPUs (AMD EPYC).", "Our DFT code, r²SCAN DFPT Γ-point phonons, permittivity and Born charges with their ground state (12 atoms, 96 k-points, further k-points of its own for the field's response): 31 s on 16 vCPUs (AMD EPYC).", "pydefect, finite-size charge corrections, 28 runs: 2 to 3 s each on 4 vCPUs (AMD EPYC), summing to 71 s.", "Its runs, timed or not, include those on the perfect crystal, and the semilocal search for the defect's structures."]}}